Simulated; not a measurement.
{"formula": "AgZr2TeO8", "space_group": "C2/m", "property": "band gap", "method": {"name": "HSE06, without phonons or spin–orbit coupling, but for the values that name the coupling", "program": "dft", "known_error": "We have no test on such magnets, and in our tests on 44 magnetic insulators of 3d metals HSE06 missed the measured gap by 0.7 eV on average."}, "notes": ["Whether the gap is direct is judged in the zone of the magnetic cell, which is twice as large as the crystal's primitive cell and folds its bands.", "That is with the moments along c, and is only an estimate, since a magnet's band edges may be other states in the two methods.", "The remaining notes are on the crystal's structure and ground state.", "r²SCAN can choose the wrong magnetic order, or give one to a crystal that really has none."], "values": {"band_gap_eV": 2.09, "gap_type": "indirect", "least_direct_gap_eV": 2.25, "band_gap_with_spin_orbit_eV": 2.09, "sizes_of_the_largest_moments_within_atomic_spheres_μB": {"Ag": 0.53}}, "structure": {"cell": {"a": 6.75, "b": 6.682, "c": 6.663, "beta": 91.51}, "sites": [["Ag", "2a", 0, 0, 0], ["Zr", "4i", 0.4961, 0, 0.2448], ["Te", "2c", 0, 0, 0.5], ["O", "4g", 0, 0.3131, 0], ["O", "4h", 0, 0.2904, 0.5], ["O", "4i", 0.1881, 0, 0.2861], ["O", "4i", 0.2029, 0, 0.7029]], "relaxed_in": "r²SCAN", "starting_structure": "a calculated one from the Alexandria database"}, "ground_state": {"method": "r²SCAN", "program": "dft", "energy_above_hull_meV_per_atom": 38, "band_gap_eV": 0.71, "band_gap_with_spin_orbit_eV": 0.7, "magnetic_order": "antiferromagnetic"}, "notes_on_the_results": {"notes": ["Spin–orbit coupling doesn't change the gap in r²SCAN on this structure, and so is taken not to change HSE06's."]}, "run_times": {"this_property": ["HSE06 single point with band energies (24 atoms, 30 k-points, bands at 12 k-points, spin-polarised): 99 s on 16 vCPUs (AMD EPYC)."]}}